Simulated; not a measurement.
{"formula": "Sr3Pt4Zn4", "space_group": "Immm", "property": "electric field gradients and quadrupole couplings", "method": {"name": "r²SCAN", "program": "dft", "known_error": "These runs use's own PAW data, which differ from the ground state's."}, "notes": ["The gradients are for atoms at rest. Vzz is the tensor's principal value of largest size. A coupling is the size of eQVzz/h, for the isotope's tabulated quadrupole moment Q (Stone, IAEA, INDC(NDS)-0833, 2021). A site's number counts its element's sites in the structure's order.", "Spin–orbit coupling is left out, which can move the gradients at and beside Pt. In our tests it moved some heavy elements' by next to nothing, and Bi's in Bi₂Se₃ by over half."], "caution": "Some of these results are doubtful; see the notes after them.", "structure": {"cell": {"a": 4.284, "b": 4.292, "c": 26.105}, "sites": [["Sr", "2a", 0, 0, 0], ["Sr", "4j", 0.5, 0, 0.3525], ["Pt", "4i", 0, 0, 0.449], ["Pt", "4j", 0.5, 0, 0.1964], ["Zn", "4i", 0, 0, 0.2501], ["Zn", "4j", 0.5, 0, 0.1]], "relaxed_in": "r²SCAN", "starting_structure": "a calculated one from the Alexandria database"}, "values": {"sites": {"Sr1": {"Vzz_1e21_V_per_m2": 4.07, "asymmetry": 0.78, "isotope": "87Sr", "quadrupole_coupling_size_MHz": 30.0, "highest_NQR_line_MHz": 4.74}, "Sr2": {"Vzz_1e21_V_per_m2": -3.03, "asymmetry": 0.25, "isotope": "87Sr", "quadrupole_coupling_size_MHz": 22.4, "highest_NQR_line_MHz": 3.71}, "Pt1": {"Vzz_1e21_V_per_m2": 15.7, "asymmetry": 0.45, "Vzz_axis": "along a"}, "Pt2": {"Vzz_1e21_V_per_m2": -10.5, "asymmetry": 0.0, "Vzz_axis": "along c (towards a neighbouring Zn)"}, "Zn1": {"Vzz_1e21_V_per_m2": 0.69, "asymmetry": 0.14, "isotope": "67Zn", "quadrupole_coupling_size_MHz": 2.05, "highest_NQR_line_MHz": 0.611}, "Zn2": {"Vzz_1e21_V_per_m2": 10.2, "asymmetry": 0.13, "isotope": "67Zn", "quadrupole_coupling_size_MHz": 30.2, "highest_NQR_line_MHz": 9.03}}}, "ground_state": {"method": "r²SCAN", "program": "dft", "energy_above_hull_meV_per_atom": 12, "magnetic_order": "none"}, "notes_on_the_results": {"notes": ["By Löwdin's projections in the DFT code, Pt1's d orbitals hold 9.28 electrons, and dxy + dx²−y² − (dxz + dyz)/2 − dz² is −0.07, with z along the axis of Vzz; Pt2's d orbitals hold 9.36 electrons, and dxy + dx²−y² − (dxz + dyz)/2 − dz² is 0.00, with z along the axis of Vzz. These counts move charge from anions to cations, so they compare only between sites with like neighbours, and to about 0.03 electron. A positive imbalance makes Vzz more positive, but uneven p orbitals, which aren't counted, often outweigh it.", "The gradient at Pt1 and Pt2 is what is left of large parts that cancel.", "At Sr1, Sr2, Zn1 and Zn2, a coarser mesh of k-points may change the gradient by up to a quarter, or by 0.04 × 10²¹ V/m² where it is small.", "We haven't compared a gradient at Pt1 and Pt2 with measurement, so the known error doesn't cover it."]}, "run_times": {"this_property": ["r²SCAN single point with electric field gradients (11 atoms, 880 k-points): 1.7 min on 4 vCPUs (Intel Xeon).", "r²SCAN single point with electric field gradients on a coarser k-mesh as a check (11 atoms, 400 k-points): 78 s on 4 vCPUs (Intel Xeon).", "r²SCAN single point (11 atoms, 400 k-points): 53 s on 4 vCPUs (AMD EPYC).", "Together these used 15 vCPU-minutes."]}}